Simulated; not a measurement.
{"formula": "MgSe2O5", "space_group": "Pbcn", "property": "refractive index and optical absorption", "method": {"name": "r²SCAN by independent particles, moved to HSE06's gap, without excitons, local fields, phonons or spin–orbit coupling", "program": "dft", "known_error": "In our tests on 54 crystals with direct gaps over 1.2 eV, it missed the refractive index measured below the gap by 3% on average, while Abbe numbers were about a quarter too high, and absorption near the edge was often only half the measured."}, "notes": ["The remaining notes are on the crystal's structure and ground state.", "The gap in r²SCAN is typically 20 to 30% too narrow, by our tests."], "values": {"refractive_index_at_long_wavelengths": 1.9, "electronic_permittivity": 3.61, "refractive_index_at_589_nm": 1.94, "refractive_index_at_589_nm_by_polarisation": {"along a": 1.93, "along b": 1.99, "along c": 1.91}, "birefringence_at_long_wavelengths": 0.078, "birefringence_at_589_nm": 0.078, "abbe_number": 30, "onset_of_direct_absorption_at_1_per_μm_eV": 4.68, "onset_above_band_gap_eV": 0.29, "onset_of_direct_absorption_at_10_per_μm_eV": 5.05, "direct_absorption_at_589_nm_per_μm": 0, "efficiency_of_an_ideal_solar_cell_0.5_μm_thick_by_direct_absorption_percent": 0.0}, "structure": {"cell": {"a": 6.824, "b": 10.391, "c": 6.044}, "sites": [["Mg", "4c", 0, 0.0601, 0.25], ["Se", "8d", 0.1329, 0.3455, 0.0303], ["O", "4c", 0, 0.4314, 0.25], ["O", "8d", 0.1576, 0.0679, 0.5478], ["O", "8d", 0.1912, 0.2085, 0.157]], "relaxed_in": "r²SCAN", "starting_structure": "a calculated one from the Materials Project"}, "ground_state": {"method": "r²SCAN", "program": "dft", "energy_above_hull_meV_per_atom": 0, "magnetic_order": "none"}, "notes_on_the_results": {"notes": ["Every transition is moved up by 0.89 eV, which makes the least direct gap 4.40 eV, as in HSE06. That is also its band gap.", "The transition across r²SCAN's least direct gap, at Γ, is forbidden or nearly so: its Kane energy 2|p|²/m is under 0.01 eV. The first transition at that point whose mean Kane energy is 1 eV or more lies 0.72 eV higher.", "Some polarisation reaches 1 per μm at 4.65 eV, and at 4.93 eV all of them do, a spread of 0.28 eV. By axis, it is first reached at 4.65 eV along a, 4.87 eV along b and 4.93 eV along c.", "Up to 11 eV, the mean ε₂, smoothed, has peaks of 3.6 at 5.8 eV and 3.6 at 7.1 eV.", "The onsets share the error of HSE06's gap. In our tests on crystals other than halides to which it gave 4 to 6 eV, HSE06 missed 14 measured band gaps by 0.4 eV on average, nearly always too narrow, and 28 edges of absorption by as much, either way."]}, "run_times": {"this_property": ["HSE06 single point with band energies (32 atoms, 18 k-points, bands at 1 k-point): 78 s on 16 vCPUs (AMD EPYC).", "r²SCAN single point with independent-particle optics, 2 runs (32 atoms, 36 k-points): 32 s (1 k-point for the optics, 55 empty bands) and 14 min (93 empty bands) on 4 vCPUs (AMD EPYC).", "Together these used 77 vCPU-minutes."]}}